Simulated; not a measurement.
{"formula": "Sr5Ga", "space_group": "P4/mmm", "property": "Bader charges", "method": {"name": "r²SCAN, with Bader's analysis of the density", "program": "our DFT code", "known_error": "In our tests on over 100 crystals, our DFT code's and VASP's mean charges of an element differed by 0.01 e in the median, and by about 0.3 e at most, in perchlorates, where our DFT code's match a calculation with all the electrons."}, "notes": ["Sites are numbered by element in the order of the structure's list, and are given only where an element's atoms differ by 0.05 e or more.", "A Bader charge is not an oxidation state: in a salt it's usually smaller, and in an alloy it also counts how the atoms share the space.", "Our own script averages the atoms' charges, and gives any maximum of the density on a bond between two like atoms of a non-metal or metalloid to those atoms."], "caution": "Some of these results are doubtful; see the notes after them.", "values": {"mean_charges_e": null}, "structure": {"cell": {"a": 3.992, "c": 17.385}, "sites": [["Sr", "1a", 0, 0, 0], ["Sr", "2g", 0, 0, 0.3924], ["Sr", "2h", 0.5, 0.5, 0.194], ["Ga", "1d", 0.5, 0.5, 0.5]], "relaxed_in": "r²SCAN", "starting_structure": "a calculated one from the Alexandria database"}, "ground_state": {"method": "r²SCAN", "program": "our DFT code", "energy_above_hull_meV_per_atom": 23, "magnetic_order": "antiferromagnetic"}, "notes_on_the_results": {"notes": ["A run for this analysis departs from the ground state's: the energy differs by over 25 meV per atom and a moment differs by 0.19 μB. So one of the two isn't converged, or they are in different states. For that reason its figures, which follow, don't count as the crystal's values.", "Bader charges, in e, as each element's mean: Sr +0.39 and Ga −1.96.", "Where an element's atoms differ, their charges by site are: Sr1 −0.02, Sr2 +1.10 and Sr3 −0.11.", "The atoms' regions have mean volumes, in Å³, of: Sr 45.0 and Ga 52.1.", "The remaining notes are on the crystal's structure and ground state.", "DFT often gives a metal weak moments that the real one lacks, so this one's may not be real."]}, "run_times": {"this_property": ["Our DFT code, r²SCAN single point with Bader charges, 2 runs (12 atoms, 162 k-points, spin-polarised): 56 to 65 s each on 16 vCPUs (AMD EPYC)."]}}